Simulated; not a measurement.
{"formula": "MnPd6Sb", "space_group": "P4/mmm", "property": "magnetocrystalline anisotropy and orbital moments", "method": {"name": "r²SCAN with spin–orbit coupling, in the projected form, by second variation, summed by tetrahedra", "program": "dft", "known_error": "On 20 ferromagnetic metals in our tests, given their measured structures and orders, it had the measured easy direction for 16 and the anisotropy constant within a factor of two for 10, but another order can reverse its sign. r²SCAN has no unique form for spins that can tilt. On 60 random magnets with small cells, in the DFT code but with smearing, older PAW data and coarser k-meshes, the spin–orbit part in its multicollinear form, which we trust less, differed from the projected form's by a median of 21%, and had the other sign for 6. In the projected form, second variation came within 10% of self-consistent runs for 56 of the 58 of those that had both."}, "notes": ["The anisotropy is for 0 K, and includes the dipolar energy. We haven't tested the orbital moments against measurements.", "An element's sites are numbered as they come in the structure.", "The remaining notes are on the crystal's structure and ground state.", "r²SCAN can give a metal moments that are too large, or that the real one lacks, and can choose the wrong order."], "values": {"anisotropy_constant_MJ_per_m3": 0.059, "anisotropy_energy_meV_per_magnetic_atom": 0.046, "easy_axis": "a", "hard_axis": "b", "direction_is_clear_of_the_k_point_error": true, "orbital_moments_μB": {"spins along a": {"Mn": 0.017, "Pd1": 0.007, "Pd2": 0.002}, "spins along c": {"Mn": 0.016, "Pd1": -0.001, "Pd2": 0.002}}}, "structure": {"cell": {"a": 5.571, "c": 4.005}, "sites": [["Mn", "1a", 0, 0, 0], ["Pd", "2f", 0, 0.5, 0], ["Pd", "4k", 0.247, 0.247, 0.5], ["Sb", "1c", 0.5, 0.5, 0]], "relaxed_in": "r²SCAN", "starting_structure": "a calculated one from the Alexandria database"}, "ground_state": {"method": "r²SCAN", "program": "dft", "energy_above_hull_meV_per_atom": 8, "magnetic_order": "antiferromagnetic"}, "notes_on_the_results": {"notes": ["In the calculated order, spins are parallel out to 4.00 Å, and opposed in half of the Mn–Mn pairs at 5.57 Å and in half at 6.86 Å. The real crystal's pattern can be another.", "Spin–orbit coupling is added to the collinear state by second variation. In r²SCAN the spin moments within atomic spheres are Mn ±4.27; Pd1 ±0.06 and 0.00; Pd2 ±0.05 μB.", "The easiest direction is a. Spins along c cost 0.046 meV per magnetic atom more, and along b, the hardest, 0.123. The barrier between the first two is K = 0.059 MJ/m³, to within about 0.015 from the k-points and how they are summed. The order has less symmetry than the crystal, and this is for the domain whose spins are reversed by the shortest step along b and kept by that along a.", "In meV per magnetic atom, the energy along c less that along a is made of +0.075 from spin–orbit coupling in second variation with smearing, −0.006 from removing the smearing and −0.024 from the dipolar fields between the atoms (without a sample's shape). Half the change in each element's spin–orbit energy is Mn +0.021, Pd +0.028, Sb +0.024. That splits what two elements cause together equally between them, and would add up to the first part if second order were exact.", "Orbital moments are means over a site's atoms, projected on orthogonalised (Löwdin) atomic orbitals, in second variation, and positive where parallel to the atom's spin.", "The dipolar part is summed over the spin density of the run without spin–orbit coupling. It leaves out each atom's field on itself, taking an atom to be all the points that lie nearest to it.", "In its projected form, r²SCAN sees the spin density only along the direction that is being tested, so a tilt of the spins away from that direction has no exchange field.", "The finest k-mesh has 1,728 points. The directions' energies are summed on it by tetrahedra, which have no smearing but converge more slowly with the k-mesh. The density, the spin and orbital moments and the elements' shares have a Gaussian smearing of 0.1 eV. The PAW data and the cutoff, of 528 eV, are the defaults of the DFT code."]}, "run_times": {"this_property": ["r²SCAN single point (16 atoms, 216 k-points, spin-polarised): 43 s on 8 vCPUs (Intel Xeon).", "NumPy and SciPy, dipolar sum over the spin density: 8 s on 8 vCPUs (Intel Xeon).", "r²SCAN single point with force-theorem magnetic anisotropy, continued from the converged state (16 atoms, 216 k-points, 1,728-point k-mesh for the non-self-consistent bands, spin-polarised): 5.4 min on 8 vCPUs (Intel Xeon).", "Together these used 50 vCPU-minutes."]}}